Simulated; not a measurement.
{"property": "formation energy and charge levels of a defect in a 2D semiconductor or insulator", "host": "monolayer ZrSe₂ (1T)", "formula": "ZrSe2", "defect": "an interstitial of O inside the layer", "symbol": "O_i", "series": ["Interstitials in monolayer ZrSe₂, with what is put in changing", "Monolayers with O as an interstitial, with the host changing"], "method": "Plane-wave PAW DFT in our DFT code, on a free-standing monolayer that repeats only in its plane, with no symmetry and no vibrations. r²SCAN+rVV10 made 78 rough relaxations in a cell of 36 sites at one k-point, from different sites, remade bonds, random moves and net spins, and from the lowest neutral shapes among 120 relaxations in a learned potential. The search had no starts from the learned potential PET-MAD. In 3,051 other cases its starts gave a neutral form over 0.1 eV (4% of a typical gap) below the other first starts' in 1.0%, and such a form of another defect in 2.4%. That test covered only neutral states. r²SCAN+rVV10 relaxed the lowest few at each charge in the main cell of 108 sites at Γ, and HSE06, which has no dispersion here, relaxed the lowest few of those, and each charge's shape at the next. r²SCAN+rVV10 also tried HSE06's lowest. rev-vdW-DF2 relaxed only r²SCAN+rVV10's lowest, or failing that HSE06's. Each of these three functionals has its own lattice, which is held. Forces were brought under 0.025 eV/Å. The charges from −2 to +2 were tried. The screened hybrid is a single point on HSE06's structure. It is r²SCAN with a share of exact exchange that follows the sheet's calculated screening, from 7% at short range to 100% at long range. Spin–orbit coupling is only in the values that name it, which are single points with any moment along the normal. Each listed charge's lowest state in the main cell was tested by our DFT code's search for lower electronic states. A charged cell is corrected to a lone defect by our own form of the dielectric-slab correction (after Komsa and others, Phys. Rev. X 4, 031044), with r²SCAN+rVV10's static polarisabilities and the far atoms' potentials.", "lab_check_and_known_error": "This kind missed its lab check for levels, sites and ionisation energies, and passed it for the type of doping. The levels were measured by tunnelling in Mo and W dichalcogenides on substrates, while these sheets are free, and are themselves uncertain by 0.1 to 0.35 eV. With spin–orbit shifts added, HSE06's one-electron levels missed 21 measured depths by 0.30 eV on average (14% of the gap, against a mark of 10%), mostly by being shallower, and ordered 87% of clearly different pairs rightly. Its charge transition levels missed 12 by 0.29 eV (15%), the screened hybrid's by 0.27 (14%), and both ordered only 55% rightly. HSE06 had the measured type of doping in 24 of 26 cases, and the site, shape or spin in 10 of 14, some of them measured on thicker crystals, and two hosts' ionisation energies missed by 3% on average. Before doubtful measurements were set aside those were 25 of 29, 10 of 15 and, for three hosts, 6%. No formation energy was checked against a measurement. In r²SCAN+rVV10, and mostly in Mo and W dichalcogenides, a cell about twice as large moved formation energies and levels by 0.02 eV on average (under 1% of the mean energy or gap), though a shallow carrier's can move by 0.2. In that functional VASP repeated 49 formation energies to 0.02 eV on average (0.7% of their mean size), and 99 levels to under 0.01 eV (0.3% of the gap). In 59 cases from across this kind, a search with three times the starts found an HSE06 state that was over 0.1 eV lower (4% of a typical gap) at 10 of 195 charges, by up to 0.85 eV, though at none in a Mo or W dichalcogenide.", "definitions": "A defect counts as named while its guests stay near their sites and no other atom leaves its own by most of a bond. Other defects of the same atoms, such as swaps, weren't searched in full. Charge transition levels are thermodynamic, between the lowest shapes and spins found at each charge, and include the weakly screened energy of charging a sheet in vacuum. Of the band gaps, only the screened hybrid's and G₀W₀'s have that energy too, so a level just beyond another method's edge (a negative depth) can be inside a free sheet's gap. The screened hybrid's depths can be a few tenths of an eV too large, as its gap is mostly wider than G₀W₀'s and lacks spin–orbit coupling. A substrate or a dielectric would narrow the gap, and make donors and acceptors shallower. A carrier spreads over the cell if its mean weight on the outer half of the atoms is over 60% of that on all. A charge that is only such a carrier isn't counted, and a method that doesn't hold a charge has no value for its levels. A defect that is positive at mid-gap acts as a donor, and one that is negative as an acceptor, while a neutral one may still be a deep trap. There two charges are given where a level lies within 0.1 eV, and a neutral defect's spread carrier counts as given up. The screening length is 2π times the in-plane polarisability. One-electron levels are Kohn–Sham eigenvalues above that method's valence band, aligned by the far atoms with no charge correction. They're among the ten bands on either side of the last filled one, less those that spread over the cell. Without spin or spin–orbit coupling each holds two electrons. HSE06's solid reservoirs have r²SCAN+rVV10's cells, which are scaled to its own minimum unless they hold layers, chains or molecules. In a limit that is rich in one of the host's elements, the monolayer sets the other's, and no further compound is considered. A method in which the monolayer is unstable against its elements has no such limits. Heights count from the bent sheet, and nearest atoms are in Å from the defect's middle, with z along the normal. Moments are Hirshfeld's. A small v is a vacancy.", "notes": ["In HSE06 and r²SCAN+rVV10 neutral O_i is metastable, since the same atoms are lower as another defect, which is described at the end. No barrier between them was calculated, and no other neutral value is of that form.", "In HSE06 the level to the charge +1 lies well inside the valence band, and isn't listed."], "host_values": {"lattice_constants_Å": {"HSE06": [3.792], "r²SCAN+rVV10": [3.793], "rev-vdW-DF2": [3.777]}, "bonds_in_HSE06_Å": {"Zr–Se": [2.69]}, "band_gap_eV": {"HSE06": 1.21, "screened hybrid": 1.82, "r²SCAN+rVV10": 0.84, "rev-vdW-DF2": 0.46, "r²SCAN+rVV10 with spin–orbit coupling": 0.69, "G₀W₀ from r²SCAN, on HSE06's structure": 1.74}, "valence_band_from_the_vacuum_eV": {"HSE06": -6.18, "screened hybrid": -6.5, "r²SCAN+rVV10": -5.99, "rev-vdW-DF2": -5.76, "r²SCAN+rVV10 with spin–orbit coupling": -5.83}, "static_screening_length_in_r²SCAN+rVV10_Å": 169.1, "carriers_trapped_by_the_perfect_sheet": {"about": "In the same cells and methods, the sheet with no defect was searched for a pair of holes or of electrons that traps itself, from joined atoms and broken bonds, and in HSE06 for a single carrier, from a few distortions. A positive depth means that they are lower trapped than in the band, and a negative one that the state is metastable. No barrier to trapping was calculated, and none of this was checked against a measurement.", "states": [{"carriers": "two holes", "structure_in_HSE06": "Of the host's atoms, these have drawn together: Se–Se from 3.79 to 2.39 Å. Of the host's atoms, these have drawn apart: Se–Zr from 2.69 to 3.69 Å (×2). The sheet bends by 0.3 Å across the cell.", "transition": "(+2/0)", "above_the_valence_band_eV": {"HSE06": -0.48, "screened hybrid": -0.25, "r²SCAN+rVV10": -0.73}}]}, "formation_energy_eV_per_formula_unit": {"HSE06": -4.71, "r²SCAN+rVV10": -4.49, "rev-vdW-DF2": -3.9}}, "formation_energy_when_neutral_eV": {"caution": "Some of these results are doubtful; see the notes after them.", "from O₂ gas": {"HSE06": -1.11, "r²SCAN+rVV10": -1.37, "rev-vdW-DF2": -1.55}, "notes_on_the_results": {"caution": ["At the charge 0 the same atoms were 0.7 eV lower as another defect, in HSE06, which isn't counted."]}}, "energy_released_as_the_free_neutral_atom_joins_the_sheet_eV": {"HSE06": 3.82, "r²SCAN+rVV10": 4.2, "rev-vdW-DF2": 4.63}, "agreement_of_the_methods": "HSE06, r²SCAN+rVV10 and rev-vdW-DF2 agree on the sign of the formation energy from the elements, and span 0.44 eV, or 28% of the largest. HSE06, screened hybrid, r²SCAN+rVV10 and rev-vdW-DF2 disagree on its charge at mid-gap, though a level lies close to there. From the vacuum, the 4 functionals' (+2/0) levels span 0.12 eV, or 10% of HSE06's gap. From the vacuum, the 4 functionals' (0/-1) levels span 0.48 eV, or 40% of HSE06's gap. From the vacuum, the 4 functionals' (-1/-2) levels span 0.40 eV, or 33% of HSE06's gap. From the vacuum, the 4 functionals' (0/-2) levels span 0.06 eV, or 5% of HSE06's gap.", "states": [{"charge": 2, "method": "HSE06", "net_spin_μB": 0, "structure": "One Se lies 0.37 Å outwards and 1.16 Å sideways from a site of Se, with 1 Se at 2.36 Å and 2 Zr at 2.69 and 2.91 Å. From it, that site's other neighbours are 1 Zr at 4.03 Å. One O lies 1.71 Å inwards and 1.10 Å sideways from a site of Se, with 1 Se at 1.89 Å and 2 Zr at 2.08 Å. Of the host's atoms, these have drawn apart: Se–Zr from 2.69 to 3.32 Å. The sheet bends by 0.2 Å across the cell.", "Bader_charges_e": ["Se -0.44", "O -1.20"], "charge_correction_eV": 1.67, "nearest_atoms": ["Se 0.50 -0.97 1.82", "O -0.28 1.03 -0.20", "Se -0.16 2.30 -1.59", "Zr 1.77 0.92 0.03", "Zr -2.36 1.08 -0.14", "Se 1.68 -3.00 1.57", "Zr -0.25 -2.33 -0.38", "Se -2.16 -1.11 -1.71", "Se -2.13 3.13 1.55", "Se 1.75 -1.13 -1.71", "Se 1.67 3.11 1.59", "Se 3.76 -0.11 1.47", "Zr -0.21 4.48 0.21", "Se -2.08 -3.37 1.32", "Se -3.97 -0.11 1.47", "Zr 3.74 -2.21 -0.23"]}, {"charge": 0, "method": "HSE06", "net_spin_μB": 0, "structure": "One O lies 0.57 Å from the sheet's middle plane, with 1 Se at 1.86 Å and 3 Zr at 2.23 and 2.25 (×2) Å. Of the host's atoms, these have drawn apart: Se–Zr from 2.69 to 3.89 Å. The sheet bends by 0.2 Å across the cell.", "Bader_charges_e": ["O -1.24"], "nearest_atoms": ["O 0.00 0.00 0.63", "Se 0.75 -0.43 2.28", "Zr -1.72 1.00 -0.37", "Zr 0.29 -2.20 0.25", "Zr 2.05 0.85 0.25", "Se -1.58 -1.36 -1.64", "Se 0.39 2.05 -1.64", "Se 2.18 -1.26 -1.39", "Se -3.45 -0.07 1.40", "Se -1.66 3.03 1.40", "Se -1.68 -3.38 1.63", "Se 2.09 3.15 1.62"], "next_states_found": [{"higher_by_eV": {"HSE06": 0.78}, "net_spin_μB": 2, "structure": "One O lies 1.09 Å from the sheet's middle plane, in line with a site of Se on the sheet's far side along the normal, with 3 Zr at 2.08 Å. Of the host's atoms, these have drawn together: Zr–Zr from 3.79 to 3.34 Å (×3). The sheet bends by 0.4 Å across the cell."}, {"higher_by_eV": {"HSE06": 2.26}, "net_spin_μB": 2, "structure": "One Se lies 0.37 Å outwards and 1.16 Å sideways from a site of Se, with 1 Se at 2.37 Å and 2 Zr at 2.69 and 2.91 Å. From it, that site's other neighbours are 1 Zr at 4.03 Å. One O lies 1.71 Å inwards and 1.09 Å sideways from a site of Se, with 1 Se at 1.89 Å and 2 Zr at 2.08 Å. Of the host's atoms, these have drawn apart: Se–Zr from 2.69 to 3.30 Å. The sheet bends by 0.2 Å across the cell."}]}, {"charge": -1, "method": "HSE06", "net_spin_μB": 1, "structure": "One O lies 1.07 Å from the sheet's middle plane, in line with a site of Se on the sheet's far side along the normal, with 3 Zr at 2.07 Å. Of the host's atoms, these have drawn together: Zr–Zr from 3.79 to 3.33 Å (×2) and Zr–Zr from 3.79 to 3.34 Å. The sheet bends by 0.4 Å across the cell.", "Bader_charges_e": ["O -1.27"], "holes_spread_over_the_cell": 1, "charge_correction_eV": 0.44, "nearest_atoms": ["O 0.00 0.00 -1.39", "Zr 1.66 0.96 -0.62", "Zr 0.00 -1.93 -0.62", "Zr -1.67 0.96 -0.61", "Se 2.31 -1.33 -1.99", "Se -2.31 -1.32 -1.99", "Se -0.01 2.67 -1.99", "Se -0.01 0.00 1.35"]}, {"charge": -2, "method": "HSE06", "net_spin_μB": 0, "structure": "One O lies 1.06 Å from the sheet's middle plane, in line with a site of Se on the sheet's far side along the normal, with 3 Zr at 2.07 Å. Of the host's atoms, these have drawn together: Zr–Zr from 3.79 to 3.33 Å and Zr–Zr from 3.79 to 3.34 Å (×2). The sheet bends by 0.4 Å across the cell.", "Bader_charges_e": ["O -1.27"], "charge_correction_eV": 1.65, "nearest_atoms": ["O 0.00 0.00 -1.38", "Zr 1.67 0.96 -0.61", "Zr 0.00 -1.93 -0.61", "Zr -1.67 0.96 -0.61", "Se -2.30 -1.33 -1.99", "Se 2.30 -1.33 -1.99", "Se 0.00 2.66 -1.99", "Se 0.00 0.00 1.36"]}], "the_same_neutral_atoms_as_another_defect": {"lower_by_eV": {"HSE06": 0.68, "r²SCAN+rVV10": 0.61}, "method": "HSE06", "net_spin_μB": 0, "structure": "One Se lies 1.29 Å beyond the sheet's outer plane of atoms, bridging two atoms, with 1 Se at 2.32 Å and 1 Zr at 2.63 Å. One O lies 0.96 Å inwards and 0.15 Å sideways from a site of Se, with 3 Zr at 2.08 (×2) and 2.14 Å."}, "run_times": ["r²SCAN+rVV10 single point in our DFT code (36 atoms): 15 s on 4 vCPUs (AMD EPYC).", "r²SCAN+rVV10 rough relaxations of the search, up to eight in turn, in our DFT code, 18 runs (37 atoms): 130 to 1,445 s each on 4 vCPUs (AMD EPYC 9755).", "relaxations with a learned potential, and not DFT (37 atoms): 3 s on one shared H100.", "r²SCAN+rVV10 single point in our DFT code, 6 runs (108 to 109 atoms): 99 to 230 s each on 16 vCPUs (AMD EPYC, AMD EPYC 9755).", "r²SCAN+rVV10 relaxation in our DFT code, 8 runs (109 atoms): 310 to 739 s each on 16 vCPUs (AMD EPYC 9755, Intel Xeon 6975P-C).", "HSE06 single point in our DFT code (108 atoms): 17 s on one H200.", "HSE06 relaxation in our DFT code, 13 runs (109 atoms): 18 to 44 s each on one H100.", "r²SCAN+rVV10 search for a lower electronic state in our DFT code, 5 runs (109 atoms): 620 to 721 s each on 16 vCPUs (AMD EPYC 9755).", "HSE06 search for a lower electronic state in our DFT code, 5 runs (109 atoms): 72 to 93 s each on one H100.", "screened hybrid single point in our DFT code (108 atoms): 40 s on one H200.", "screened hybrid single point with a search for a lower electronic state in our DFT code, 4 runs (109 atoms): 67 to 268 s each on one H100.", "rev-vdW-DF2 single point in our DFT code (108 atoms): 76 s on 16 vCPUs (AMD EPYC).", "rev-vdW-DF2 relaxation with a search for a lower electronic state in our DFT code, 4 runs (109 atoms): 138 to 590 s each on 16 vCPUs (AMD EPYC 9755, Intel Xeon 6975P-C).", "r²SCAN+rVV10 spin–orbit single point in our DFT code (108 atoms): 14 s on one H200.", "r²SCAN+rVV10 spin–orbit single point with a search for a lower electronic state in our DFT code, 4 runs (109 atoms): 30 to 68 s each on one H100."]}